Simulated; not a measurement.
{"formula": "La2TiRh4Sb3", "space_group": "P-4m2", "property": "magnetic moments under pressure", "method": {"name": "r²SCAN, from cells of slightly less and more volume with the shape and atoms relaxed, at 0 K", "program": "dft", "known_error": "In our tests of r²SCAN on three strongly magnetic metals, the net moment's fall with pressure was within 12% of the measured one in two of them, but three times too small in YFe₂, and in 29 crystals whose d ln m/d ln V was 1 or more, another meta-GGA found no magnetic order in half, and typically differed by a factor of two in the rest."}, "notes": ["The values leave out spin–orbit coupling.", "The remaining notes are on the crystal's structure and ground state.", "r²SCAN can give a metal moments that are too large, or that the real one lacks, and can choose the wrong order."], "caution": "The crystal's structure or ground state is in some doubt; see the notes after the results.", "values": {"log_moment_slope_with_log_volume": 4.79, "hydrostatic_bulk_modulus_GPa": 122}, "structure": {"cell": {"a": 4.407, "c": 10.875}, "sites": [["La", "2g", 0, 0.5, 0.2508], ["Ti", "1a", 0, 0, 0], ["Rh", "1c", 0.5, 0.5, 0.5], ["Rh", "1d", 0, 0, 0.5], ["Rh", "2g", 0, 0.5, 0.8725], ["Sb", "1b", 0.5, 0.5, 0], ["Sb", "2g", 0, 0.5, 0.6333]], "relaxed_in": "r²SCAN", "starting_structure": "a calculated one from the Alexandria database"}, "ground_state": {"method": "r²SCAN", "program": "dft", "energy_above_hull_meV_per_atom": 67, "magnetic_order": "ferromagnetic", "kind_of_order_is_decided_in_this_method": false}, "notes_on_the_results": {"notes": ["With 2% less and more volume (steps of 0.02 in ln V), and the shape and atoms relaxed, in the same magnetic order, the pressure changes by +2.52 and −2.36 GPa, which is a bulk modulus of 122 GPa. Each 1% of volume changes a by 0.44% and c by 0.12%.", "The integral of the spin density's size, which is 0.24 μB per atom, changes by −11.73% when squeezed and by +7.42% when stretched, so d ln m/d ln V is 4.79. The net moment changes by −0.206 and +0.120 μB per formula unit.", "The remaining notes are on the crystal's structure and ground state.", "The magnetic order is undecided, since the lowest states are too close to rank with confidence."]}, "run_times": {"this_property": ["r²SCAN relaxation in a fixed cell, 7 runs (10 atoms, 384 k-points, spin-polarised): from 34 s (1 step) to 87 s (3 steps) on 16 vCPUs (Intel Xeon), summing to 7.9 min."]}}